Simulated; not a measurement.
{"formula": "Sc2AuAl3", "space_group": "R-3m", "property": "electric field gradients and quadrupole couplings", "method": {"name": "r²SCAN", "program": "dft", "known_error": "These runs use the DFT code's usual PAW data, as the ground state did."}, "notes": ["The gradients are for atoms at rest. Vzz is the tensor's principal value of largest size. A coupling is the size of eQVzz/h, for the isotope's tabulated quadrupole moment Q (Stone, IAEA, INDC(NDS)-0833, 2021).", "Spin–orbit coupling is left out, which can move the gradients at and beside Au. In our tests it moved some heavy elements' by next to nothing, and Bi's in Bi₂Se₃ by over half.", "The gradients are those of the magnetic state, whose order, uneven filling of the orbitals or slight distortion can give a site a gradient or an asymmetry that the structure's symmetry forbids. Where it makes a site's atoms differ, the largest is given. An NQR line leaves out the hyperfine field of that order, which would split it."], "caution": "Some of these results are doubtful; see the notes after them.", "structure": {"cell": {"a": 5.366, "c": 12.899}, "sites": [["Sc", "6c", 0, 0, 0.3758], ["Au", "3a", 0, 0, 0], ["Al", "9d", 0.5, 0, 0.5]], "relaxed_in": "r²SCAN", "starting_structure": "a calculated one from the Alexandria database"}, "values": {"sites": {"Sc": {"Vzz_1e21_V_per_m2": -0.53, "asymmetry": 0.0, "isotope": "45Sc", "quadrupole_coupling_size_MHz": 2.81, "highest_NQR_line_MHz": 0.602}, "Au": {"Vzz_1e21_V_per_m2": 7.16, "asymmetry": 0.0, "Vzz_axis": "along c", "isotope": "197Au", "quadrupole_coupling_size_MHz": 94.7, "highest_NQR_line_MHz": 47.4}, "Al": {"Vzz_1e21_V_per_m2": 0.86, "asymmetry": 0.1, "isotope": "27Al", "quadrupole_coupling_size_MHz": 3.05, "highest_NQR_line_MHz": 0.914}}}, "ground_state": {"method": "r²SCAN", "program": "dft", "energy_above_hull_meV_per_atom": 19, "magnetic_order": "ferromagnetic", "kind_of_order_is_decided_in_this_method": false}, "notes_on_the_results": {"notes": ["By Löwdin's projections in the DFT code, Au's d orbitals hold 9.53 electrons, and dxy + dx²−y² − (dxz + dyz)/2 − dz² is +0.04, with z along the axis of Vzz. These counts move charge from anions to cations, so they compare only between sites with like neighbours, and to about 0.03 electron. A positive imbalance makes Vzz more positive, but uneven p orbitals, which aren't counted, often outweigh it.", "The gradient at Au is less sure than the known error says. Those of linear gold(I) were 11 to 38% too small, and those of square-planar gold(III) up to 1.9 mm/s off, most of all where the measured one is near zero.", "At Sc and Al, a coarser mesh of k-points may change the gradient by up to a quarter, or by 0.04 × 10²¹ V/m² where it is small.", "The remaining notes are on the crystal's structure and ground state.", "The magnetic order is undecided, since the lowest states are too close to rank with confidence. DFT often gives a metal weak moments that the real one lacks, so this one's may not be real."]}, "run_times": {"this_property": ["r²SCAN single point with electric field gradients (12 atoms, 864 k-points, spin-polarised): 1.8 min on 4 vCPUs (Intel Xeon).", "r²SCAN single point with electric field gradients on a coarser k-mesh as a check (12 atoms, 500 k-points, spin-polarised): 66 s on 4 vCPUs (Intel Xeon).", "r²SCAN single point (12 atoms, 512 k-points, spin-polarised): 24 s on 16 vCPUs (AMD EPYC).", "Together these used 18 vCPU-minutes."]}}